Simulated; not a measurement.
{"formula": "AmTaO2N", "space_group": "Ama2", "property": "electric field gradients and quadrupole couplings", "method": {"name": "r²SCAN", "program": "dft", "known_error": "In our tests on 74 crystals, none a known magnet or with a U, 83 quadrupole couplings lay typically 10% from the measured ones, but small ones can be far off, and in four salts with nearly degenerate d orbitals Fe's Mössbauer splittings were mostly 1.6 to 3 times too large."}, "notes": ["The gradients are for atoms at rest. Vzz is the tensor's principal value of largest size. A coupling is the size of eQVzz/h, for the isotope's tabulated quadrupole moment Q (Stone, IAEA, INDC(NDS)-0833, 2021). A site's number counts its element's sites in the structure's order.", "Spin–orbit coupling is left out, which can move the gradients at and beside Am and Ta. In our tests it moved some heavy elements' by next to nothing, and Bi's in Bi₂Se₃ by over half.", "The gradients are those of the magnetic state, whose order, uneven filling of the orbitals or slight distortion can give a site a gradient or an asymmetry that the structure's symmetry forbids. Where it makes a site's atoms differ, the largest is given. An NQR line leaves out the hyperfine field of that order, which would split it.", "The remaining notes are on the crystal's structure and ground state.", "Nearly all the compounds of Am from which the hull is built are copies of like elements' compounds, so a missing competing phase is likelier than usual.", "A partly filled 5f shell has several states in r²SCAN, and a calculation can end in one that is up to 0.1 eV per atom above the lowest, with another gap and another ranking of the magnetic orders. In our tests, r²SCAN's volumes for metals with moments on americium ran from 4 to 15% too large. In our tests against measurement, r²SCAN bound trivalent americium too weakly, by about 0.8 eV for each Am atom, and tetravalent by 0.4. So it can make americium divalent where it really isn't.", "The ground state's moments on americium are the spins alone, without the orbital moments that spin–orbit coupling brings. In trivalent americium, the usual kind, the orbital moment cancels the spin, so americium may really have no moment.", "DFT can miss strong correlation in the 5f bands of americium, so the real states at the Fermi level may be quite different.", "Without a U, r²SCAN can turn an insulating oxide or halide with moments into a metal.", "r²SCAN can give a metal moments that are too large, or that the real one lacks, and can choose the wrong order."], "caution": "Some of these results are doubtful; see the notes after them.", "values": {"sites": {"Am1": {"Vzz_1e21_V_per_m2": null}, "Am2": {"Vzz_1e21_V_per_m2": null}, "Ta": {"Vzz_1e21_V_per_m2": 12.5, "asymmetry": 0.29, "isotope": "181Ta", "quadrupole_coupling_size_MHz": 955, "highest_NQR_line_MHz": 203}, "O1": {"Vzz_1e21_V_per_m2": -1.45, "asymmetry": 0.26, "isotope": "17O", "quadrupole_coupling_size_MHz": 0.897, "highest_NQR_line_MHz": 0.266}, "O2": {"Vzz_1e21_V_per_m2": 1.33, "asymmetry": 0.47, "isotope": "17O", "quadrupole_coupling_size_MHz": 0.822, "highest_NQR_line_MHz": 0.237}, "O3": {"Vzz_1e21_V_per_m2": 1.31, "asymmetry": 1.0, "isotope": "17O", "quadrupole_coupling_size_MHz": 0.812, "highest_NQR_line_MHz": 0.215}, "N1": {"Vzz_1e21_V_per_m2": -3.42, "asymmetry": 0.13, "Vzz_axis": "towards a neighbouring Ta", "isotope": "14N", "quadrupole_coupling_size_MHz": 1.69, "highest_NQR_line_MHz": 1.32}, "N2": {"Vzz_1e21_V_per_m2": -2.9, "asymmetry": 0.24, "Vzz_axis": "along a (towards a neighbouring Ta)", "isotope": "14N", "quadrupole_coupling_size_MHz": 1.43, "highest_NQR_line_MHz": 1.16}}}, "structure": {"cell": {"a": 7.979, "b": 8.186, "c": 7.892}, "sites": [["Am", "4b", 0.25, 0.0023, 0.0075], ["Am", "4b", 0.25, 0.0052, 0.5], ["Ta", "8c", 0.0086, 0.2567, 0.755], ["O", "4a", 0, 0, 0.771], ["O", "4b", 0.25, 0.2585, 0.3138], ["O", "8c", 0.0549, 0.2589, 0.0091], ["N", "4a", 0, 0, 0.2511], ["N", "4b", 0.25, 0.2446, 0.7056]], "relaxed_in": "r²SCAN", "starting_structure": "a guess, made by putting other elements into another crystal's structure, with its cell estimated from like compounds, by learned potentials and a fit to DFT's volumes"}, "ground_state": {"method": "r²SCAN", "program": "dft", "energy_above_hull_meV_per_atom": 13, "magnetic_order": "antiferromagnetic"}, "notes_on_the_results": {"notes": ["In 10²¹ V/m², Vzz comes out as −16.1 (asymmetry 0.72) at Am1 and −33.6 (asymmetry 0.37) at Am2. That isn't given as a value, since the f shell may be partly filled, and this calculation can't be relied on for which of its orbitals are filled.", "By Löwdin's projections, N1's p orbital along the axis of Vzz holds 1.45 electrons, and the two across it 1.36 each on average; N2's p orbital along the axis of Vzz holds 1.44 electrons, and the two across it 1.36 each on average. These counts move charge from anions to cations, so they compare only between sites with like neighbours, and to about 0.03 electron. In our tests an imbalance of under 0.2 electron followed the gradient poorly.", "At Ta, O1, O2 and O3, a coarser mesh of k-points may change the gradient by up to a quarter, or by 0.04 × 10²¹ V/m² where it is small.", "Where the asymmetry is near 1, Vzz's sign and axis say little.", "The remaining notes are on the crystal's structure and ground state.", "Spin–orbit coupling takes the ground state's density of states at the Fermi level from 0.12 to 0.50 per eV per atom. So large a change may come from a sharp peak, and is then unreliable."]}, "run_times": {"this_property": ["r²SCAN single point with electric field gradients, 2 runs (20 atoms, spin-polarised): 3.0 min (392 k-points) and 8.4 min (768 k-points) on 16 vCPUs (Intel Xeon).", "r²SCAN single point (20 atoms, 392 k-points, spin-polarised): 3.5 min on 16 vCPUs (Intel Xeon).", "Together these used 4.0 vCPU-hours."]}}